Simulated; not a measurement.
{"formula": "La2AgPtO6", "space_group": "C2/m", "property": "electric field gradients and quadrupole couplings", "method": {"name": "r²SCAN", "program": "dft", "known_error": "In our tests on 74 crystals, none a known magnet or with a U, 83 quadrupole couplings lay typically 10% from the measured ones, but small ones can be far off, and in four salts with nearly degenerate d orbitals Fe's Mössbauer splittings were mostly 1.6 to 3 times too large."}, "notes": ["The gradients are for atoms at rest. Vzz is the tensor's principal value of largest size. A coupling is the size of eQVzz/h, for the isotope's tabulated quadrupole moment Q (Stone, IAEA, INDC(NDS)-0833, 2021). A site's number counts its element's sites in the structure's order.", "Spin–orbit coupling is left out, which can move the gradients at and beside Pt. In our tests it moved some heavy elements' by next to nothing, and Bi's in Bi₂Se₃ by over half.", "The gradients are those of the magnetic state, whose order, uneven filling of the orbitals or slight distortion can give a site a gradient or an asymmetry that the structure's symmetry forbids. Where it makes a site's atoms differ, the largest is given. An NQR line leaves out the hyperfine field of that order, which would split it.", "The remaining notes are on the crystal's structure and ground state.", "r²SCAN can choose the wrong magnetic order, or give one to a crystal that really has none."], "caution": "Some of these results are doubtful; see the notes after them.", "values": {"sites": {"Ag": {"Vzz_1e21_V_per_m2": -4.8, "asymmetry": 0.16}, "La": {"Vzz_1e21_V_per_m2": -15.3, "asymmetry": 0.89, "Vzz_axis": "towards a neighbouring O", "isotope": "139La", "quadrupole_coupling_size_MHz": 76.1, "highest_NQR_line_MHz": 14.9}, "Pt": {"Vzz_1e21_V_per_m2": null}, "O1": {"Vzz_1e21_V_per_m2": 11.8, "asymmetry": 0.25, "isotope": "17O", "quadrupole_coupling_size_MHz": 7.3, "highest_NQR_line_MHz": 2.16}, "O2": {"Vzz_1e21_V_per_m2": 11.2, "asymmetry": 0.55, "isotope": "17O", "quadrupole_coupling_size_MHz": 6.93, "highest_NQR_line_MHz": 1.98}}}, "structure": {"cell": {"a": 10.309, "b": 5.497, "c": 5.643, "beta": 119.99}, "sites": [["Ag", "2a", 0, 0, 0], ["La", "4i", 0.2448, 0, 0.7295], ["Pt", "2d", 0, 0.5, 0.5], ["O", "4i", 0.2874, 0, 0.1777], ["O", "8j", 0.0764, 0.255, 0.3354]], "relaxed_in": "r²SCAN", "starting_structure": "a calculated one from the Alexandria database"}, "ground_state": {"method": "r²SCAN", "program": "dft", "energy_above_hull_meV_per_atom": 54, "magnetic_order": "antiferromagnetic"}, "notes_on_the_results": {"notes": ["In 10²¹ V/m², Vzz comes out as −3.96 (asymmetry 0.32) at Pt. That isn't given as a value, since it's what is left of large parts that cancel, on which our codes have disagreed.", "Where the asymmetry is near 1, Vzz's sign and axis say little.", "The remaining notes are on the crystal's structure and ground state.", "Without a U, the gap in r²SCAN of a compound with moments on an open d shell can be several times too narrow."]}, "run_times": {"this_property": ["r²SCAN single point with electric field gradients (20 atoms, 160 k-points, spin-polarised): 46 s on 16 vCPUs (AMD EPYC)."]}}